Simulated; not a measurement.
{"material": "amorphous Ta₂O₅", "defect": "In in place of Ta", "method": "These results are calculated by density functional theory, in the hybrid HSE06 unless a key names another functional. The film is modelled by 6 periodic cells, with no surface, which were chosen from 8 for a low energy and a wide gap. First the learned potential PET-MAD-S 1.6 quenched them from the melt at about 70 K/ps, with springs to keep hot anions from pairing. r²SCAN then aged each by keeping whichever of over 100 local disturbances lowered it, and r²SCAN+rVV10 relaxed it to zero stress. Plain r²SCAN then relaxed its atoms once more. Each site is a random Ta atom of a cell. The film only relaxes about the defect, and isn't melted or annealed with it, so an impurity that was there during growth may be bonded otherwise. Our plane-wave PAW DFT code relaxed each charge at fixed volume and spin, first in r²SCAN (500 eV) from distorted starts and from the neighbouring charges' structures, and then in HSE06 (450 eV) from the best of those, at Γ. Spin–orbit coupling and zero-point motion are left out. Charged cells have Kumagai and Oba's correction, and vertical levels that of Gake et al., both in our own code, with the film's dielectric constants from perturbation theory in r²SCAN, at Γ in one to three of its cells.", "known_error": "In our tests, mostly on vacancies, H and main-group guests in oxides and nitrides, a site's thermodynamic level in HSE06 moved by 0.05 eV in VASP at the same structures (root mean square), by 0.2 in a cell four times as large, and by 0.2 with 60% more starts, which moved a mean of six sites by 0.1. Most hardly moved, and a few by 1 eV or more. Those starts moved HSE06's vertical levels by 0.4 eV, and formation energies in both HSE06 and r²SCAN by 0.2, apart from two sites in Si₃N₄. Where we compared them, HSE06's gaps of such cells lay from about 1.5 eV under measured ones (SiO₂ and AlN) to about 1 over (Nb₂O₅), so whether a level near an edge is in a real film's gap isn't settled.", "check_against_measurements": "In HSE06, eleven vertical levels in amorphous oxides were 0.9 eV from measured absorption, photoemission and detrapping energies (root mean square), which misses our bar of 0.6, though an absorption also has the attraction that these leave out. The error in a change was 1.2 eV, against 2.1 for predicting none. HSE06's thermodynamic levels in two silicate glasses failed against redox potentials in melts: under 80% of pairs were in order, and changes were worse than predicting none. A melt compensates each charge and these cells don't, and the errors follow the defect's charge, by about 1 eV for each unit.", "definitions": "A level is the Fermi level at which two relaxed charges are equal in energy, whatever barrier lies between them. A vertical level keeps the atoms of its first charge, and has no attraction between electron and hole. Each method's edges are its own highest filled and lowest empty levels of the same cell with nothing added. They can be tail states, and they and the film's own traps can lie on the miscoordinated atoms that a fast quench leaves. U is the level at which a charge gains an electron less that at which it loses one. It is given only at sites where every carrier is on or beside the defect, and the spin on the In changes in both steps with no bond between anions made or broken, so its mean needn't be the difference of the mean levels. A carrier counts as spread if under about half of it lies in a sphere of 15 atoms' volume. So small a cell can't hold a shallow, hydrogen-like state. A state with no unpaired electron is spin-restricted. Each method has its own state of each charge, which is the lowest that it found, except that one with a spread carrier has to be 0.7 eV lower to count, and one with a carrier trapped elsewhere 0.5 eV. Charges that weren't tried can be lower, as the film itself can trap further carriers. A bond is any contact within 0.45 Å of the covalent radii's sum that no third atom bridges at over 80°. Formation energies have the Fermi level at the method's own valence edge, and exchange atoms with tetragonal In and bcc Ta. They leave out what the glass itself gained, where undoing the defect shows a gain. If the In held all the change, its formal valence would be the charge plus 5. An atom's spin or share is that in its Voronoi cell.", "charges_tried": ["0", "−1", "−2", "−3", "−4"], "site": "3 of 6", "place_angstrom": [2.95, 3.08, 10.59], "bonds_of_the_Ta_that_was_there_in_r2scan": "O at 1.81, O at 1.96, O at 2.00, O at 2.02, O at 2.07, O at 2.11 Å", "the_host_cells_atoms_by_number_of_bonds_in_r2scan": {"O": {"2": 53, "3": 22}, "Ta": {"5": 11, "6": 16, "7": 3}}, "structure_before_relaxing_made_from_the_r2scan_host": {"lattice_angstrom": [[11.624, -0.407, 0.183], [-0.397, 11.579, -0.076], [0.184, -0.077, 10.814]], "positions_angstrom": {"O1": [2.91, 5.74, 5.23], "O2": [9.47, 3.87, 9.41], "O3": [9.46, 6.57, 5.04], "O4": [4.05, 11.35, 11.11], "O5": [1.87, 8.79, 4.01], "O6": [4.8, 4.68, 3.79], "O7": [8.58, 9.22, 6.25], "O8": [9.9, 10.97, 2.96], "O9": [0.18, 5.49, 5.6], "O10": [2.19, 9.93, 1.69], "O11": [-0.23, 8.32, 6.18], "O12": [9.39, 3.57, 1.46], "O13": [-0.16, 4.14, 3.32], "O14": [2.23, 11.22, 5.72], "O15": [3.24, 1.93, 1.43], "O16": [4.48, 6.99, 6.96], "O17": [4.44, 8.81, 9.88], "O18": [5.48, 8.97, 5.09], "O19": [1.56, 3.87, 1.14], "O20": [4.92, 6.21, 9.63], "O21": [5.24, 0.93, 8.6], "O22": [9.74, 9.31, 0.92], "O23": [8.48, 1.84, 3.33], "O24": [10.16, 2.31, 7.24], "O25": [7.59, 8.34, 3.46], "O26": [4.18, 1.59, 3.75], "O27": [10.09, -0.37, 7.92], "O28": [4.41, 3.44, 9.27], "O29": [1.49, 6.33, 2.96], "O30": [11.2, 1.51, 1.53], "O31": [-0.09, 6.08, 8.19], "O32": [5.13, 4.33, 6.66], "O33": [-0.27, 8.4, 2.58], "O34": [5.94, 2.55, 2.35], "O35": [7.23, 10.84, 2.43], "O36": [6.73, 3.68, 8.77], "O37": [1.76, 13.21, -1.05], "O38": [2.32, 7.27, 9.05], "O39": [6.88, 7.98, 7.79], "O40": [6.9, 8.16, 10.64], "O41": [7.65, 4.67, 3.51], "O42": [7.25, 4.02, 0.59], "O43": [9.58, 0.05, 10.85], "O44": [4.47, 10.83, 3.06], "O45": [11.07, 4.9, 0.4], "O46": [9.02, 6.4, 2.07], "O47": [0.69, 7.58, 11.17], "O48": [9.08, 4.74, 6.98], "O49": [2.39, 8.75, 6.8], "O50": [6.99, 10.84, 4.9], "O51": [8.37, 1.56, 9.04], "O52": [4.29, 4.05, 0.85], "O53": [3.9, 2.04, 6.41], "O54": [9.53, 7.35, 7.84], "O55": [-0.35, 10.74, 5.89], "O56": [5.95, 5.96, 11.87], "O57": [0.88, 0.93, 7.91], "O58": [3.18, -1.08, 8.9], "O59": [7.08, 11.04, 7.51], "O60": [3.07, 7.34, 1.13], "O61": [5.25, 8.53, 2.11], "O62": [0.72, -0.31, 0.19], "O63": [7.61, 5.75, 9.79], "O64": [0.04, 9.92, 8.49], "O65": [0.96, 2.04, 5.49], "O66": [4.92, 9.73, 7.63], "O67": [6.52, 6.42, 5.03], "O68": [2.02, 0.41, 3.39], "O69": [6.92, -0.78, 10.13], "O70": [1.96, 4.55, 9.61], "O71": [7.03, 2.34, 6.74], "O72": [9.84, 0.5, 5.37], "O73": [8.9, 9.35, 9.11], "O74": [9.72, 6.78, 10.38], "O75": [2.49, 3.43, 3.85], "Ta76": [10.29, 7.63, 1.27], "Ta77": [10.3, 11.22, 1.13], "Ta78": [0.98, 6.12, 9.67], "Ta79": [8.75, 0.09, 3.91], "Ta80": [5.81, 4.73, 10.26], "Ta81": [4.82, 5.68, 5.52], "Ta82": [10.14, 9.24, 7.38], "Ta83": [10.43, 6.03, 6.7], "Ta84": [1.26, 9.54, 5.57], "Ta85": [11.37, 3.35, 1.74], "Ta86": [1.44, 5.05, 4.26], "Ta87": [9.15, 4.9, 10.83], "Ta88": [5.32, 2.56, 7.62], "Ta89": [5.12, -0.74, 9.55], "Ta90": [1.64, 8.18, 2.1], "Ta91": [7.98, 7.63, 9.27], "Ta92": [4.91, 7.6, 0.51], "Ta93": [6.03, 9.7, 3.36], "Ta94": [8.53, -0.27, 9.2], "Ta95": [7.65, 3.27, 2.39], "Ta96": [1.54, -0.26, 9.19], "Ta97": [6.67, 9.5, 6.53], "Ta98": [4.18, 3.25, 2.73], "Ta99": [2.67, 1.37, 5.02], "Ta100": [3.47, 0.06, 2.2], "Ta101": [11.16, 0.83, 6.7], "Ta102": [8.04, 6.6, 3.88], "Ta103": [8.47, 3.08, 7.84], "Ta104": [3.69, 8.22, 8.07], "In105": [2.95, 3.08, 10.59]}}, "gap_in_hse06_ev": 4.79, "gap_in_r2scan_ev": 3.71, "levels": [{"charges": "0/−1", "above_valence_edge_in_hse06_ev": 2.33, "below_conduction_edge_in_hse06_ev": 2.46, "above_valence_edge_in_r2scan_ev": 1.33, "notes_on_hse06": ["Here the spin changes on the atoms beside the In, and hardly on the In itself."]}, {"charges": "−1/−2", "above_valence_edge_in_hse06_ev": 1.16, "below_conduction_edge_in_hse06_ev": 3.63, "above_valence_edge_in_r2scan_ev": 0.49, "notes_on_hse06": ["Here the spin changes on the atoms beside the In, and hardly on the In itself."]}, {"charges": "−2/−3", "above_valence_edge_in_hse06_ev": 4.71, "below_conduction_edge_in_hse06_ev": 0.08, "above_valence_edge_in_r2scan_ev": 3.86}, {"charges": "−3/−4", "above_valence_edge_in_hse06_ev": 4.09, "below_conduction_edge_in_hse06_ev": 0.71, "above_valence_edge_in_r2scan_ev": 3.22}, {"charges": "0/−2", "above_valence_edge_in_hse06_ev": 1.75, "below_conduction_edge_in_hse06_ev": 3.05, "above_valence_edge_in_r2scan_ev": 0.91}, {"charges": "−2/−4", "above_valence_edge_in_hse06_ev": 4.4, "below_conduction_edge_in_hse06_ev": 0.39, "above_valence_edge_in_r2scan_ev": 3.54}], "vertical_levels": [{"from_charge": "−1", "to_charge": "−2", "above_valence_edge_in_hse06_ev": 3.15, "below_conduction_edge_in_hse06_ev": 1.64}, {"from_charge": "−3", "to_charge": "−2", "above_valence_edge_in_hse06_ev": 3.05, "below_conduction_edge_in_hse06_ev": 1.74}, {"from_charge": "−3", "to_charge": "−4", "above_valence_edge_in_hse06_ev": 5.18, "below_conduction_edge_in_hse06_ev": -0.38, "notes_on_hse06": ["Here it lies within the conduction band."]}, {"from_charge": "−4", "to_charge": "−3", "above_valence_edge_in_hse06_ev": 2.57, "below_conduction_edge_in_hse06_ev": 2.22}], "u_by_charge_in_hse06_ev": {"−3": -0.62}, "states_in_hse06": [{"charge": "0", "unpaired_electrons": 0, "carriers": "on or beside the defect", "lowest_of_the_charges_tried_at_fermi_levels": "below 1.75 eV", "formation_energy_in_r2scan_ev": 7.5, "bonds_of_the_added_In": "O at 2.02, O at 2.08, O at 2.10, O at 2.15, O at 2.17 Å", "new_bonds_between_anions": ["O19–O70 at 1.42 Å"], "other_minima": [{"uncorrected_energy_over_this_in_hse06_ev": 0.45, "unpaired_electrons": 0}, {"uncorrected_energy_over_this_in_hse06_ev": 1.21, "unpaired_electrons": 2, "carriers": "some trapped elsewhere in the film"}], "unpaired_electrons_tried_in_either_method": [0, 2], "starts": {"HSE06": 3, "r²SCAN": 23}, "largest_force_ev_per_angstrom": 0.016, "relaxed_positions_of_atoms_that_moved_over_0.15_angstrom": {"O1": [2.91, 5.71, 5.05], "O4": [4.16, 11.07, 11.45], "O5": [1.84, 8.55, 4.03], "O6": [4.84, 4.39, 3.95], "O8": [10.12, 11.11, 2.84], "O9": [0.14, 5.49, 5.45], "O10": [1.88, 10.12, 1.89], "O13": [-0.12, 4.15, 3.05], "O14": [2.04, 11.14, 6.72], "O15": [3.06, 1.59, 1.68], "O19": [1.27, 3.77, 0.03], "O21": [5.46, 0.95, 8.74], "O26": [3.81, 1.49, 3.96], "O29": [1.39, 6.33, 2.68], "O30": [11.37, 1.55, 1.29], "O34": [5.93, 2.31, 2.5], "O35": [7.47, 10.77, 2.4], "O37": [2.58, 12.33, -1.27], "O44": [4.69, 10.88, 3.18], "O45": [10.99, 5.06, 0.45], "O46": [8.92, 6.31, 1.99], "O47": [0.57, 7.8, 11.12], "O49": [2.41, 8.62, 6.7], "O50": [7.18, 10.82, 4.85], "O52": [4.29, 3.81, 0.98], "O53": [4.02, 1.9, 6.67], "O56": [5.77, 5.93, 11.94], "O57": [0.8, 1.1, 8.16], "O58": [3.18, -1.62, 9.01], "O60": [3.07, 7.68, 1.2], "O62": [0.67, -0.3, -0.13], "O64": [0.07, 9.76, 8.36], "O65": [1.16, 1.9, 5.62], "O68": [2.47, -0.51, 4.35], "O69": [6.79, -0.77, 10.04], "O70": [1.94, 4.87, 10.21], "O71": [7.14, 2.44, 6.81], "O72": [10.02, 0.63, 5.3], "O75": [2.38, 3.7, 3.35], "Ta77": [10.36, 11.25, 0.96], "Ta78": [0.85, 6.41, 9.71], "Ta79": [8.95, 0.08, 3.87], "Ta85": [11.25, 3.38, 1.5], "Ta86": [1.4, 5.16, 4.05], "Ta88": [5.47, 2.56, 7.81], "Ta89": [4.83, -0.68, 9.71], "Ta93": [6.23, 9.68, 3.33], "Ta95": [7.56, 3.14, 2.39], "Ta96": [1.64, -0.42, 8.91], "Ta98": [4.13, 3.13, 2.81], "Ta99": [2.78, 1.03, 5.59], "Ta100": [3.51, -0.1, 2.51], "In105": [3.19, 2.44, 10.61]}}, {"charge": "−1", "unpaired_electrons": 1, "carriers": "on or beside the defect", "formation_energy_in_r2scan_ev": 8.83, "correction_included_in_hse06_ev": 0.11, "bonds_of_the_added_In": "O at 2.07, O at 2.07, O at 2.11, O at 2.12, O at 2.17, O at 2.32 Å", "atoms_with_most_spin": [{"atom": "O37", "spin": 0.82, "from_the_added_atom_angstrom": 2.1, "bonds": "Ta at 2.06, In at 2.07 Å"}, {"atom": "O57", "spin": 0.16, "from_the_added_atom_angstrom": 3.9, "bonds": "Ta at 1.87, Ta at 2.02 Å"}], "unpaired_electrons_tried_in_either_method": [1], "starts": {"HSE06": 4, "r²SCAN": 15}, "largest_force_ev_per_angstrom": 0.038, "relaxed_positions_of_atoms_that_moved_over_0.15_angstrom": {"O1": [2.86, 5.56, 5.37], "O28": [4.49, 3.51, 9.14], "O32": [5.28, 4.3, 6.57], "O33": [-0.27, 8.24, 2.63], "O37": [1.88, 12.97, -1.24], "O57": [0.87, 0.87, 8.08], "O58": [3.18, -1.27, 8.9], "O67": [6.42, 6.46, 4.92], "O70": [1.77, 4.63, 9.47], "Ta96": [1.53, -0.46, 9.21]}}, {"charge": "−2", "unpaired_electrons": 0, "lowest_of_the_charges_tried_at_fermi_levels": "above 1.75 eV and below 4.40 eV", "formation_energy_in_r2scan_ev": 9.32, "correction_included_in_hse06_ev": 0.23, "bonds_of_the_added_In": "O at 2.02, O at 2.08, O at 2.10, O at 2.24, O at 2.34, O at 2.34 Å", "other_minima": [{"uncorrected_energy_over_this_in_hse06_ev": 0.15, "unpaired_electrons": 0}], "unpaired_electrons_tried_in_either_method": [0], "starts": {"HSE06": 2, "r²SCAN": 15}, "largest_force_ev_per_angstrom": 0.028, "relaxed_positions_of_atoms_that_moved_over_0.15_angstrom": {"O4": [4.16, 11.08, 11.45], "O5": [1.85, 8.6, 4.05], "O6": [4.83, 4.44, 3.93], "O10": [1.89, 10.11, 1.86], "O14": [2.05, 11.23, 6.69], "O15": [3.15, 1.62, 1.67], "O19": [1.35, 3.49, 0.94], "O21": [5.44, 0.97, 8.68], "O22": [9.9, 9.25, 0.84], "O26": [3.86, 1.5, 3.97], "O29": [1.48, 6.32, 2.74], "O30": [10.94, 1.47, 1.59], "O34": [5.9, 2.37, 2.5], "O37": [2.56, 12.48, -1.22], "O43": [9.47, -0.07, 10.84], "O44": [4.65, 10.87, 3.2], "O50": [7.19, 10.81, 4.87], "O52": [4.27, 3.91, 0.98], "O53": [3.98, 2.0, 6.66], "O56": [5.83, 5.98, 11.95], "O57": [0.8, 1.19, 8.15], "O58": [3.16, -1.51, 9.01], "O60": [3.13, 7.66, 1.23], "O61": [5.39, 8.63, 2.06], "O62": [0.64, -0.09, -0.09], "O65": [1.14, 1.96, 5.61], "O68": [2.4, -0.43, 4.31], "O69": [6.76, -0.72, 10.03], "O71": [7.14, 2.46, 6.8], "O72": [10.04, 0.69, 5.27], "O75": [2.4, 3.65, 3.54], "Ta79": [8.92, 0.07, 3.89], "Ta86": [1.42, 5.15, 4.12], "Ta88": [5.47, 2.61, 7.79], "Ta89": [4.81, -0.61, 9.7], "Ta93": [6.21, 9.71, 3.34], "Ta94": [8.37, -0.3, 9.21], "Ta96": [1.63, -0.28, 8.97], "Ta99": [2.77, 1.1, 5.56], "Ta100": [3.5, -0.07, 2.48], "In105": [2.98, 2.74, 10.51]}}, {"charge": "−3", "unpaired_electrons": 1, "carriers": "on or beside the defect", "formation_energy_in_r2scan_ev": 13.18, "correction_included_in_hse06_ev": 0.44, "bonds_of_the_added_In": "O at 2.15, O at 2.28, O at 2.39, O at 2.43, O at 2.52 Å", "atoms_with_most_spin": [{"atom": "In105", "spin": 0.5}], "other_minima": [{"uncorrected_energy_over_this_in_hse06_ev": 0.22, "unpaired_electrons": 1}], "unpaired_electrons_tried_in_either_method": [1], "starts": {"HSE06": 2, "r²SCAN": 21}, "largest_force_ev_per_angstrom": 0.026, "relaxed_positions_of_atoms_that_moved_over_0.15_angstrom": {"O1": [2.91, 5.6, 5.14], "O2": [9.45, 3.96, 9.54], "O4": [4.14, 10.96, 11.4], "O5": [1.79, 8.58, 4.07], "O6": [4.8, 4.37, 3.9], "O8": [10.17, 11.17, 2.8], "O10": [1.87, 10.1, 1.9], "O13": [-0.16, 4.21, 3.1], "O14": [2.09, 11.14, 6.7], "O15": [3.13, 1.56, 1.65], "O17": [4.55, 8.7, 9.83], "O19": [1.28, 4.56, 0.47], "O21": [5.54, 0.91, 8.67], "O22": [10.12, 9.34, 0.85], "O26": [3.85, 1.49, 3.95], "O30": [11.34, 1.68, 1.2], "O33": [-0.42, 8.23, 2.65], "O34": [5.94, 2.36, 2.47], "O35": [7.53, 10.77, 2.38], "O36": [6.82, 3.65, 8.9], "O37": [2.71, 12.27, -1.4], "O38": [2.4, 6.97, 9.04], "O44": [4.75, 10.92, 3.12], "O45": [10.82, 5.25, 0.4], "O47": [0.79, 7.71, 11.21], "O49": [2.39, 8.58, 6.73], "O50": [7.21, 10.89, 4.84], "O52": [4.29, 3.86, 0.93], "O53": [4.04, 1.91, 6.65], "O57": [0.85, 1.11, 8.11], "O58": [3.13, -1.73, 9.03], "O60": [3.16, 7.67, 1.3], "O61": [5.45, 8.59, 2.09], "O62": [0.8, -0.13, -0.16], "O65": [1.19, 1.89, 5.57], "O67": [6.43, 6.35, 4.86], "O68": [2.51, -0.51, 4.34], "O70": [1.73, 4.26, 8.78], "O71": [7.21, 2.43, 6.82], "O72": [10.07, 0.67, 5.27], "O74": [9.51, 6.93, 10.37], "O75": [2.36, 3.65, 3.32], "Ta76": [10.43, 7.56, 1.17], "Ta77": [10.46, 11.3, 0.93], "Ta78": [1.1, 5.7, 9.58], "Ta79": [8.98, 0.11, 3.85], "Ta80": [5.7, 4.66, 10.35], "Ta85": [11.32, 3.52, 1.5], "Ta86": [1.42, 5.1, 4.11], "Ta87": [8.98, 5.05, 10.91], "Ta88": [5.51, 2.54, 7.8], "Ta89": [4.82, -0.72, 9.63], "Ta93": [6.27, 9.72, 3.34], "Ta96": [1.7, -0.4, 8.88], "Ta98": [4.1, 3.11, 2.69], "Ta99": [2.82, 1.04, 5.55], "Ta100": [3.53, -0.11, 2.44], "Ta103": [8.58, 3.11, 7.96], "In105": [2.76, 2.69, 10.27]}}, {"charge": "−4", "unpaired_electrons": 0, "carriers": "on or beside the defect", "lowest_of_the_charges_tried_at_fermi_levels": "above 4.40 eV", "formation_energy_in_r2scan_ev": 16.4, "correction_included_in_hse06_ev": 0.8, "bonds_of_the_added_In": "O at 2.32, O at 2.34, O at 2.35, O at 2.43, Ta at 3.10 Å", "unpaired_electrons_tried_in_either_method": [0, 2], "starts": {"HSE06": 2, "r²SCAN": 48}, "largest_force_ev_per_angstrom": 0.019, "relaxed_positions_of_atoms_that_moved_over_0.15_angstrom": {"O1": [2.74, 5.7, 5.22], "O4": [4.16, 11.17, 11.42], "O6": [4.5, 4.66, 3.69], "O8": [10.03, 11.09, 2.83], "O9": [0.11, 5.47, 5.4], "O10": [1.84, 10.13, 1.82], "O14": [1.96, 11.42, 6.59], "O15": [2.91, 1.61, 1.78], "O19": [1.89, 4.11, 2.15], "O21": [5.45, 0.99, 8.6], "O23": [8.4, 1.72, 3.22], "O26": [4.07, 1.47, 3.88], "O33": [-0.39, 8.42, 2.68], "O34": [5.82, 2.61, 2.48], "O37": [2.61, 12.45, -1.31], "O38": [2.19, 7.57, 8.94], "O44": [4.57, 10.73, 3.18], "O47": [0.65, 7.69, 11.28], "O49": [2.48, 8.88, 6.59], "O50": [7.11, 10.76, 4.85], "O52": [4.26, 3.79, 0.84], "O53": [3.89, 2.03, 6.63], "O56": [5.8, 5.91, 11.91], "O57": [0.7, 1.28, 8.12], "O58": [3.22, -1.45, 8.87], "O60": [3.11, 7.67, 1.26], "O61": [5.43, 8.48, 2.07], "O62": [0.65, -0.11, -0.25], "O64": [0.15, 9.93, 8.29], "O65": [0.88, 1.85, 5.54], "O67": [6.35, 6.35, 4.85], "O68": [2.33, -0.26, 4.25], "O69": [6.77, -0.69, 10.02], "O70": [2.08, 5.12, 9.84], "O71": [7.09, 2.55, 6.78], "O75": [2.47, 3.2, 4.3], "Ta77": [10.38, 11.33, 0.93], "Ta78": [0.92, 6.39, 9.68], "Ta80": [5.67, 4.65, 10.38], "Ta81": [4.64, 5.68, 5.48], "Ta84": [1.28, 9.82, 5.54], "Ta85": [11.66, 3.39, 1.66], "Ta86": [1.42, 4.92, 4.06], "Ta88": [5.36, 2.66, 7.76], "Ta89": [4.8, -0.56, 9.64], "Ta90": [1.57, 8.23, 2.25], "Ta96": [1.7, -0.15, 8.79], "Ta98": [3.9, 3.18, 2.71], "Ta99": [2.72, 1.41, 5.31], "Ta100": [3.46, -0.08, 2.42], "Ta104": [3.66, 8.36, 8.01], "In105": [2.53, 2.88, 10.42]}}]}